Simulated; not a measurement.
{"formula": "Ca2BiIrO6", "space_group": "P2_1/c", "property": "magnetic ground state among collinear orders", "method": {"name": "r²SCAN", "program": "The DFT code, and the DFT code for spin–orbit coupling, in r²SCAN's locally collinear form", "known_error": "On oxides and halides that come out as metals without a U in our tests, it told rightly whether a magnet has a net moment or is an antiferromagnet in 25 of 44, and gave moments to 32 of 38 that have no magnetic order. Its competing phases and elements may have used one too. Put on one zero, their energies agreed within 0.13 meV per atom in nine of ten, but about one magnetic run in fifty ended in another state."}, "notes": ["The moments are spins alone, and a site's is that within a sphere whose radius is about 0.4 of its atom's shortest bond. That holds only a third to three quarters of a 4d or 5d ion's spin.", "A label such as O1 counts that element's sites, in the structure's order.", "The values with spin–orbit coupling rest on a further run, with no atom moved and the spins started along c. All the others leave it out.", "Without a U, r²SCAN can turn an insulating oxide or halide with moments into a metal.", "The magnetic orders were compared without spin–orbit coupling, which is strong on Ir, and can change which is lowest.", "r²SCAN can give a metal moments that are too large, or that the real one lacks, and can choose the wrong order."], "caution": "Some of these results are doubtful; see the notes after them.", "structure": {"cell": {"a": 5.566, "b": 5.902, "c": 9.721, "beta": 124.22}, "sites": [["Ca", "4e", 0.2705, 0.0628, 0.7479], ["Bi", "2a", 0, 0, 0], ["Ir", "2d", 0.5, 0, 0.5], ["O", "4e", 0.1507, 0.0585, 0.276], ["O", "4e", 0.2714, 0.6793, 0.0586], ["O", "4e", 0.4042, 0.218, 0.0753]], "relaxed_in": "r²SCAN", "starting_structure": "a calculated one from the Alexandria database"}, "values": {"magnetic_order": "antiferromagnetic", "kind_of_order_is_decided_in_this_method": true, "net_moment_μB_per_formula_unit": 0.0, "site_moments_μB": {"Ir": [0.75, -0.75], "O1": [0.1, -0.1], "O2": [0.11, -0.11], "O3": [0.07, -0.07]}, "with_spin_orbit": {"sizes_of_spin_moments_μB": {"Ir": 0.63}, "net_spin_moment_μB_per_formula_unit": 1.1}, "without_it_on_the_same_k_points": {"sizes_of_spin_moments_μB": {"Ir": 0.76}, "net_spin_moment_μB_per_formula_unit": 0.0}, "list_of_orders": [{"order": "the ground state's order (spins opposed in none of the Ir–Ir pairs at 5.56 Å, all at 5.70 Å and none at 5.91 Å)", "energy_meV_per_magnetic_atom": -15.4}, {"order": "spins opposed in all of the Ir–Ir pairs at 5.56 Å, none at 5.70 Å and none at 5.91 Å", "energy_meV_per_magnetic_atom": -2.9}, {"order": "parallel spins", "energy_meV_per_magnetic_atom": 0}, {"order": "spins opposed in none of the Ir–Ir pairs at 5.56 Å, half at 5.70 Å and none at 5.91 Å", "energy_meV_per_magnetic_atom": 0.4}]}, "ground_state": {"method": "r²SCAN", "program": "The DFT code, and the DFT code for spin–orbit coupling, in r²SCAN's locally collinear form", "energy_above_hull_meV_per_atom": 75}, "notes_on_the_results": {"notes": ["By their coarse meshes of k-points, the list's energies can be several meV off.", "Spins are parallel out to 5.57 Å, and opposed in all of the Ir–Ir pairs at 5.69 Å and in all at 5.73 Å. The spins form alternating (001) layers, 4.0 Å apart.", "This is the lowest state found from nine collinear starts. The list's distances and energies, per Ir, are from rougher runs with fewer k-points, on the structure relaxed from parallel spins. With the two compared states relaxed and with the full k-points, this state lies 14.3 meV per Ir below parallel spins. The list leaves out further states, from +5.1 up.", "Spin–orbit coupling takes the ground state's density of states at the Fermi level from 0.30 to 0.21 per eV per atom.", "With the coupling, single spins ended up to 50° from their starting order and axis, so its changes include that.", "With spin–orbit coupling, Ir's spin density can point many ways within each atom, and r²SCAN has no unique form for that. The run with it takes the locally collinear form, which follows the spin's direction at each point. The gap and Ir's spin can depend strongly on that choice, and on the code. The projected form, which is the DFT code's default and takes only the spin along one axis, tends to give narrower gaps, and the multicollinear form wider ones. None is known to be the most accurate.", "The integral of the spin density's size, whatever its direction, is 1.60 μB per formula unit with the coupling and 1.79 without it."]}}